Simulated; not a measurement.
{"formula": "TlInSe2", "space_group": "I4/mcm", "property": "the volume at which its energy is least, and the bulk modulus", "method": {"name": "AFQMC on the volume, starting from the crystal as relaxed in r²SCAN+rVV10", "program": "Our DFT code; VASP 6.6.1", "by_quantity": ["bulk modulus: AFQMC, under hydrostatic pressure; in a supercell of 8 atoms, carried to the infinite crystal by the RPA", "volume: AFQMC; in a supercell of 8 atoms, carried to the infinite crystal by the RPA"], "in_general": "Auxiliary-field quantum Monte Carlo (AFQMC), without a constraint, in a supercell of up to 168 electrons, carried to the infinite crystal by Hartree–Fock and the random-phase approximation (RPA). It takes three volumes, without vibrations. For twelve simple crystals its volumes lay 0.9% above the measurements in Goldzak et al. (2022) on average, and r²SCAN's 1.2%. Its bulk moduli missed by 2% (at most 8%), and r²SCAN's by 3%. Our DFT code does the random walk, with harder atomic datasets than a ground state's, at their own cutoff. VASP gives Hartree–Fock and the RPA. Our own scripts choose the supercells, extrapolate in the basis and the k-mesh, and add the parts.", "caveats": ["Our DFT code calculated the energy by auxiliary-field quantum Monte Carlo (AFQMC) at 25.20, 27.85 and 30.78 Å³ per atom, in a supercell of 8 atoms at one k-point, with a basis made from PBEsol's orbitals. VASP carried it to the infinite crystal by the random-phase approximation (RPA) on Hartree–Fock orbitals. The cell's shape changes as it does under a slight pressure in r²SCAN+rVV10. At each volume, r²SCAN+rVV10 relaxed the atoms.", "The errors are judged from the walk's noise, and from our tests on other crystals against measurements and in larger supercells."]}, "notes": ["Our DFT code calculated the energy by auxiliary-field quantum Monte Carlo (AFQMC) at 25.20, 27.85 and 30.78 Å³ per atom, in a supercell of 8 atoms at one k-point, with a basis made from PBEsol's orbitals. VASP carried it to the infinite crystal by the random-phase approximation (RPA) on Hartree–Fock orbitals. The cell's shape changes as it does under a slight pressure in r²SCAN+rVV10. At each volume, r²SCAN+rVV10 relaxed the atoms.", "The errors are judged from the walk's noise, and from our tests on other crystals against measurements and in larger supercells. The curve's shape is r²SCAN+rVV10's: the volume takes only its slope from AFQMC, and the bulk modulus its curvature too."], "structure": {"cell": {"a": 8.06, "c": 6.859}, "sites": [["Tl", "4a", 0, 0, 0.25], ["In", "4b", 0, 0.5, 0.25], ["Se", "8h", 0.1736, 0.6736, 0]], "relaxed_in": "r²SCAN+rVV10", "starting_structure": "a measured one from the Crystallography Open Database"}, "values": {"volume_by_AFQMC_in_Å³_per_atom": 27.76, "correction_by_AFQMC_to_the_volume_in_%": -0.3, "bulk_modulus_by_AFQMC_in_GPa": 34}, "notes_on_the_results": {"notes": ["Volume by AFQMC: 27.76 ± 0.33 Å³ per atom, with the atoms at rest, which is 0.3% smaller than r²SCAN+rVV10's 27.85. The difference is no more than the error, so it doesn't settle which volume is the larger.", "Bulk modulus by AFQMC: 34 ± 4 GPa, at that volume. On the same path r²SCAN+rVV10 gives 31 GPa, at its own volume.", "From the smallest volume to the largest, AFQMC's energy changes by −2 meV per atom, and r²SCAN+rVV10's by −6. Of AFQMC's, Hartree–Fock gives −229, the RPA's correlation 207 and the walk 20.", "Found in the same way, and set against r²SCAN+rVV10's, the volume with Hartree–Fock alone is far over 5% larger, and with the RPA on Hartree–Fock orbitals it is about 2% larger."], "on_the_method": {"uncertainty_of_the_calculation": {"bulk modulus": "4.0 GPa", "volume": "0.33 Å³ per atom"}}}, "run_times": {"this_calculation": ["Our DFT code, PBEsol ground state (8 atoms, 3×3×3 k-mesh): 4 s on 4 vCPUs (Intel Xeon).", "Our DFT code, r²SCAN+rVV10 relaxation in a fixed cell, 5 runs (8 atoms, 192 k-points): from 6 s (1 step) to 46 s (3 steps) on 16 vCPUs, summing to 92 s.", "Our DFT code, free-projection AFQMC energy with its PBEsol orbitals, 3 runs (8 atoms, 1 k-point, 76 correlated electrons, 247 orbitals): from 9.4 min (statistical error of 1.1 meV per atom) to 11 min (statistical error of 1.0 meV per atom) on 32 vCPUs (AMD EPYC), summing to 31 min."]}}